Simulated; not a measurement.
{"series": "IrCp(CO)2* + H* → Ir(CO)2* + CpH* (CpH is cyclopentadiene, C5H6) (Cp is cyclopentadienyl, C5H5), on the clean faces of conductors", "what_changes": "the face", "about": "These values are gathered from the members' own records, and the series may have further members that aren't given here. A pair of members is compared in the methods that have both. The methods disagree on it if two put it in opposite orders, each by more than any stated margin, and it's otherwise too close to tell if one is within that margin. Signs are counted likewise. A percentage is null where the mean size is within the margin. Agreement between methods doesn't show that they're right.", "quantities": [{"quantity": "the reaction's energy, in eV", "methods_and_checks": ["Plane-wave PAW DFT. rev-vdW-DF2 made the structures and vibrations, from starts that learned potentials proposed, and r²SCAN+rVV10, optB88-vdW and RPBE are single points on those structures. optB88-vdW is close kin to rev-vdW-DF2, so their agreement shows little, and RPBE has no dispersion, so it binds large fragments too weakly. A star marks what is adsorbed. Each fragment is alone in its cell on a clean face, where a film that grows is crowded and rough. Energies are electronic, with no zero-point energy unless they say so. Against 9 binding energies of H, O and small molecules on Ru, Rh and Ir, derived from measurements, the mean absolute error was 0.33 eV (29% of the mean size) in rev-vdW-DF2, 0.49 (43%) in r²SCAN+rVV10, 0.33 (29%) in optB88-vdW and 0.29 (25%) in RPBE. In rev-vdW-DF2, all of them were too strong. RPBE's error is mostly that of NH₃ and two alkanes, which it binds too weakly or not at all. In rev-vdW-DF2, 7 differences between them of over 0.2 eV (0.61 on average) were 25% off, and 100% had the right sign. So rev-vdW-DF2 missed our pass mark (0.2 eV and 25%, with differences under 50% off and 85% right in sign). Trends between faces are barely tested. No measured case had a halogen, a precursor or a large ligand, or was on Mo or a compound. In all 26 whole reactions that were checked against tabulated enthalpies (of metal halides, carbonyls and RuO₄), all four methods put the way from the gaseous precursor to the film too far uphill, by a mean 1.6 to 1.9 eV a molecule (47% to 57% of the mean size). Their spread doesn't show this error, and how it's shared among the steps is unknown."], "members": [{"member": "Ir(100)", "note": "IrCp(CO)2* has a ring that lies on the slab, and holds its Ir by only one carbon, so it's well on the way to splitting.", "rev-vdW-DF2": 0.07, "r²SCAN+rVV10": 0.18, "optB88-vdW": -0.05, "RPBE": -0.26}, {"member": "Ir(111)", "note": "IrCp(CO)2* has a ring that lies on the slab, and holds its Ir by only one carbon, so it's well on the way to splitting.", "rev-vdW-DF2": 0.15, "r²SCAN+rVV10": 0.22, "optB88-vdW": 0.06, "RPBE": -0.19}, {"member": "Ir(211)", "note": "IrCp(CO)2* has a ring that lies on the slab, and holds its Ir by only one carbon, so it's well on the way to splitting. IrCp(CO)2* has a pose 0.35 eV lower in rev-vdW-DF2 that counts as broken, though its Ir–C distance is only 2.79 Å, so its energy depends on where a bond is taken to end.", "rev-vdW-DF2": -0.5, "r²SCAN+rVV10": -0.48, "optB88-vdW": -0.58, "RPBE": -0.92}, {"member": "IrAl(110)", "rev-vdW-DF2": -0.29, "r²SCAN+rVV10": -0.3, "optB88-vdW": -0.31, "RPBE": -0.26}, {"member": "IrSi(011)", "note": "IrCp(CO)2* has a ring that lies on the slab, and holds its Ir by only one carbon, so it's well on the way to splitting.", "rev-vdW-DF2": -1.24, "r²SCAN+rVV10": -1.07, "optB88-vdW": -1.52, "RPBE": -1.67}], "agreement": {"margin": 0.05, "all methods but RPBE": {"on_each_member's_sign": {"agree": 4, "disagree": 0, "too_close_to_tell": 1}, "on_each_pair's_order": {"agree": 9, "disagree": 0, "too_close_to_tell": 1}}, "all methods": {"on_each_member's_sign": {"agree": 3, "disagree": 2}, "on_each_pair's_order": {"agree": 8, "disagree": 0, "too_close_to_tell": 2}}, "r²SCAN+rVV10 against rev-vdW-DF2": {"on_each_member's_sign": {"agree": 5, "disagree": 0}, "on_each_pair's_order": {"agree": 9, "disagree": 0, "too_close_to_tell": 1}, "mean_difference": 0.072, "mean_absolute_difference_as_percent_of_the_mean_size": 16.9, "mean_absolute_difference_in_changes_between_members_as_percent_of_their_mean_size": 13.4}, "optB88-vdW against rev-vdW-DF2": {"on_each_member's_sign": {"agree": 4, "disagree": 0, "too_close_to_tell": 1}, "on_each_pair's_order": {"agree": 10, "disagree": 0}, "mean_difference": -0.118, "mean_absolute_difference_as_percent_of_the_mean_size": 26.2, "mean_absolute_difference_in_changes_between_members_as_percent_of_their_mean_size": 16.7}, "RPBE against rev-vdW-DF2": {"on_each_member's_sign": {"agree": 3, "disagree": 2}, "on_each_pair's_order": {"agree": 9, "disagree": 0, "too_close_to_tell": 1}, "mean_difference": -0.298, "mean_absolute_difference_as_percent_of_the_mean_size": 68.9, "mean_absolute_difference_in_changes_between_members_as_percent_of_their_mean_size": 30.1}}}, {"quantity": "the barrier, as the rise from the reactants to the highest of them, the top and the products, in eV", "methods_and_checks": ["Plane-wave PAW DFT. rev-vdW-DF2 made the structures and vibrations, from starts that learned potentials proposed, and r²SCAN+rVV10, optB88-vdW and RPBE are single points on those structures. optB88-vdW is close kin to rev-vdW-DF2, so their agreement shows little, and RPBE has no dispersion, so it binds large fragments too weakly. A star marks what is adsorbed. Each fragment is alone in its cell on a clean face, where a film that grows is crowded and rough. Energies are electronic, with no zero-point energy unless they say so. Against 15 barriers of small molecules on Ru, Rh, Ir and NiAl, derived from measurements (three are those of functionals that match molecular beams, one of them RPBE), the mean absolute error was 0.41 eV (46% of the mean size) in rev-vdW-DF2, 0.50 (55%) in r²SCAN+rVV10, 0.35 (39%) in optB88-vdW and 0.16 (18%) in RPBE. On average rev-vdW-DF2 put the 7 from the gas 0.56 eV (77%) too low, the 5 splittings on the surface 0.29 eV (31%) too low and the 3 recombinations 0.28 eV (22%) too high. In rev-vdW-DF2, 29 differences between them of over 0.2 eV (0.87 on average) were 58% off, and 86% had the right sign. So rev-vdW-DF2 missed our pass mark (0.2 eV and 25%, with differences under 50% off and 85% right in sign). RPBE met it. Trends between faces are barely tested. No measured case had a halogen, a precursor or a large ligand, or was on Mo or a silicide. In all 26 whole reactions that were checked against tabulated enthalpies (of metal halides, carbonyls and RuO₄), all four methods put the way from the gaseous precursor to the film too far uphill, by a mean 1.6 to 1.9 eV a molecule (47% to 57% of the mean size). Their spread doesn't show this error, and how it's shared among the steps is unknown."], "members": [{"member": "Ir(100)", "note": "On the lowest proposed path DFT couldn't converge this step's saddle, so the barrier is only an estimate, which may be too high or too low. IrCp(CO)2* has a ring that lies on the slab, and holds its Ir by only one carbon, so it's well on the way to splitting. ", "rev-vdW-DF2": 1.13, "r²SCAN+rVV10": 1.2, "optB88-vdW": 1.14, "RPBE": 1.12}, {"member": "Ir(111)", "note": "IrCp(CO)2* has a ring that lies on the slab, and holds its Ir by only one carbon, so it's well on the way to splitting. ", "r²SCAN+rVV10": 1.38, "optB88-vdW": 1.19, "RPBE": 1.15}, {"member": "Ir(211)", "note": "IrCp(CO)2* has a ring that lies on the slab, and holds its Ir by only one carbon, so it's well on the way to splitting. IrCp(CO)2* has a pose 0.35 eV lower in rev-vdW-DF2 that counts as broken, though its Ir–C distance is only 2.79 Å, so its energy depends on where a bond is taken to end. ", "rev-vdW-DF2": 0.99, "r²SCAN+rVV10": 1.15, "optB88-vdW": 0.9, "RPBE": 0.76}, {"member": "IrAl(110)", "r²SCAN+rVV10": 1.99, "optB88-vdW": 1.74, "RPBE": 1.87}, {"member": "IrSi(011)", "note": "The Ir–C distance is already 2.63 Å in the minimum before this saddle, which is past what counts as a bond. IrCp(CO)2* has a ring that lies on the slab, and holds its Ir by only one carbon, so it's well on the way to splitting. ", "r²SCAN+rVV10": 1.82, "optB88-vdW": 1.02, "RPBE": 0.93}]}]}